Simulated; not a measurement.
{"formula": "RuP2", "space_group": "Pnnm", "property": "doping limits", "method": {"name": "r²SCAN supercells of the charged native defects, at one k-point, corrected for their size, and set against HSE06's band edges", "program": "VASP 6.6.1, with our DFT code for the band edges and the permittivity, and pydefect 0.10.1 for the correction", "known_error": "Where two crystals' limits differed by 0.75 eV or more, the one with the lower value had reached the higher measured carrier density in 26 of 26 p-type pairs, mostly against three oxides, and 36 of 47 n-type ones, and in wide gaps the limits can be too hopeful by 0.7 eV or more."}, "notes": ["A limit is the Fermi level at which the first of these native defects costs nothing, and says nothing of whether a dopant dissolves or is shallow."], "structure": {"cell": {"a": 5.116, "b": 5.902, "c": 2.896}, "sites": [["Ru", "2a", 0, 0, 0], ["P", "4g", 0.1628, 0.3736, 0]], "relaxed_in": "r²SCAN", "starting_structure": "a measured one from the Crystallography Open Database"}, "values": {"host_band_gap_eV": 1.06, "p_type_limit_above_valence_band_eV": -0.53, "n_type_limit_below_conduction_band_eV": -1.14, "growth_for_these_limits": "the best for each doping"}, "ground_state": {"method": "r²SCAN", "program": "our DFT code", "energy_above_hull_meV_per_atom": 0, "magnetic_order": "none"}, "notes_on_the_results": {"notes": ["The limits are from vacancies of Ru and P; the vacancy of a whole P₂ group; interstitial Ru and P; the antisites Ru on P and P on Ru. Net charges are in brackets, with any spin. The elements' usual charges are no guide here, so each is taken with its electrons paired at growing charges of both signs, up to one that is too great for it, and beyond 4 only as far as its ions' full charges lead. Unpaired electrons are tried where one of those states has a level for them. A listed state needn't be the defect's stable one anywhere in the gap, and at a high charge may include carriers that the host traps beside it. A defect that rebuilds its bonds in a way that wasn't calculated may cost less, which would make a limit too hopeful. No group was calculated as an interstitial. The supercell has 48 atoms, and its images lie 9.7 Å apart. There, at one mean-value k-point, away from Γ, VASP relaxed 114 defect structures with PBEsol, and then, with r²SCAN, each defect's best at each charge that it held. A relaxation stops, often at its first step in the second functional, once it is predicted to gain under 4 meV more in the first or 8 meV in the second, and that gain is counted. One that runs out of steps may have up to 50 meV left. The size correction (after Kumagai and Oba) uses a static permittivity of 26 to 33 by axis.", "Aligned by the mean electrostatic potential, HSE06's valence-band top lies 0.35 eV below r²SCAN's, and its conduction-band bottom 0.07 eV above r²SCAN's, whose gap is 0.63 eV with the supercell's settings. The chemical potentials are bounded by the crystal's competing phases, calculated in our DFT code with r²SCAN at 0 K. Any lower form of its own formula is ignored.", "p-type limit: −0.53 eV, counted from the valence-band top into the gap, and so inside the band. Only with the Fermi level there would interstitial Ru (4+) and interstitial P (4+, spin 1/2) cost nothing. This is in the growth that favours p-type doping most, with chemical potentials, counted from the elements at 0 K, of −1.19 eV for Ru and −0.44 eV for P.", "In that growth, with the Fermi level at the valence-band top, the formation energies, in the order in which the donors would pin it, are 2.13 eV for interstitial Ru (4+), 2.13 eV for interstitial P (4+, spin 1/2), 2.77 eV for interstitial Ru (5+, spin 1/2), 2.44 eV for P on Ru (4+, spin 1/2), 2.29 eV for interstitial Ru (3+, spin 1/2), 4.21 eV for the Ru vacancy (5+, spin 1/2), 2.68 eV for P on Ru (3+), 2.75 eV for interstitial P (3+), 3.74 eV for the Ru vacancy (4+, spin 1), 5.63 eV for Ru on P (6+, spin 1/2), 5.27 eV for Ru on P (5+), 3.35 eV for the Ru vacancy (3+, spin 1/2), 4.64 eV for Ru on P (4+, spin 1/2), 2.72 eV for interstitial Ru (2+), 4.13 eV for Ru on P (3+), 4.28 eV for the P vacancy (3+), 3.08 eV for the Ru vacancy (2+), 3.26 eV for P on Ru (2+, spin 1/2), 3.60 eV for interstitial P (2+, spin 1/2), 3.93 eV for the P vacancy (2+, spin 1/2), 4.12 eV for Ru on P (2+, spin 1/2), 3.17 eV for P on Ru (+), 3.44 eV for the Ru vacancy (+, spin 1/2), 3.48 eV for the P vacancy (+, spin 1), 3.88 eV for interstitial Ru (+, spin 1/2), 4.40 eV for interstitial P (+) and 4.52 eV for Ru on P (+). Where a defect costs more at a greater charge, by these energies it never takes that charge with the Fermi level in the gap. Interstitial Ru (4+) has 5 P at 2.20 to 2.32 Å and 1 Ru at 2.53 Å.", "n-type limit: −1.14 eV, counted from the conduction-band bottom into the gap, and so inside the band. Only with the Fermi level there would the P₂ vacancy (5−, spin 1/2) cost nothing. This is in the growth that favours n-type doping most, with chemical potentials, counted from the elements at 0 K, of −1.37 eV for Ru and −0.35 eV for P, in equilibrium with solid RuP₃ from the Materials Project.", "In that growth, with the Fermi level at the conduction-band bottom, the formation energies, in the order in which the acceptors would pin it, are 5.72 eV for the P₂ vacancy (5−, spin 1/2), 3.53 eV for the P vacancy (3−), 4.96 eV for the P₂ vacancy (4−), 4.78 eV for the P₂ vacancy (3−, spin 1/2), 3.28 eV for the Ru vacancy (2−), 3.30 eV for the P vacancy (2−, spin 1/2), 6.80 eV for interstitial Ru (4−), 5.53 eV for Ru on P (3−), 5.73 eV for P on Ru (3−), 6.45 eV for interstitial Ru (3−, spin 1/2), 4.79 eV for the P₂ vacancy (2−), 7.53 eV for interstitial P (3−), 5.05 eV for Ru on P (2−, spin 1/2), 5.94 eV for interstitial Ru (2−), 3.20 eV for the P vacancy (−), 3.33 eV for the Ru vacancy (−, spin 1/2), 4.50 eV for P on Ru (−), 4.94 eV for Ru on P (−, spin 1), 5.15 eV for the P₂ vacancy (−, spin 1/2), 5.66 eV for interstitial Ru (−, spin 1/2) and 6.02 eV for interstitial P (−). Where a defect costs more at a greater charge, by these energies it never takes that charge with the Fermi level in the gap. Around the P₂ vacancy (5−, spin 1/2), its 6 nearest Ru (at first 2.94 Å away) move about 0.1 Å outwards, and its 8 nearest P (at first 3.10 to 3.15 Å away) move about 0.1 Å inwards, counted from where the group's middle was.", "The P₂ vacancy (2+) and the P₂ vacancy (+) are left out, since each doesn't hold that charge here, and takes electrons from the valence band or from distant atoms. The Ru vacancy (4−), the Ru vacancy (3−), interstitial P (2−), P on Ru (5−), P on Ru (2−) and P on Ru (4−) are left out, since each doesn't hold that charge here, and gives electrons to the conduction band or to distant atoms. Whether a defect holds a charge was tested only in PBEsol or r²SCAN, so a state that is left out might be held with the Fermi level between r²SCAN's band edge and HSE06's. Both limits lie beyond r²SCAN's own band edges, so such a state could pin the Fermi level sooner. A hole or an electron in a wide orbital that is made of a band's own states is taken to move with that band's edge from r²SCAN to HSE06. The formation energies above include that change, which is 0.70 eV for the Ru vacancy (4+, spin 1), 0.35 eV for the Ru vacancy (3+, spin 1/2), 1.06 eV for the Ru vacancy (5+, spin 1/2), 0.35 eV for the P vacancy (+, spin 1), 1.41 eV for the P vacancy (3+), 1.06 eV for the P vacancy (2+, spin 1/2), 0.35 eV for interstitial Ru (5+, spin 1/2), 0.70 eV for Ru on P (5+), 0.35 eV for Ru on P (4+, spin 1/2), 0.70 eV for Ru on P (6+, spin 1/2), 0.35 eV for P on Ru (2+, spin 1/2), 0.07 eV for the P₂ vacancy (5−, spin 1/2), 0.07 eV for interstitial Ru (3−, spin 1/2), 0.14 eV for interstitial P (3−), 0.14 eV for P on Ru (−) and 0.28 eV for P on Ru (3−). Far inside a band, a charge state that wasn't calculated can form first. So may one that the defect doesn't hold at the band's edge. Such a limit can therefore be too hopeful, by up to about 1 eV.", "The remaining notes are on the crystal's structure and ground state.", "At its size, the gap in r²SCAN is typically 20 to 40% too narrow, by our tests, and can be under half the real one."]}, "run_times": {"this_property": ["Our DFT code, r²SCAN single point (6 atoms, 108 k-points): 4 s on 4 vCPUs (AMD EPYC).", "Our DFT code, HSE06 single point with band energies (6 atoms, 250 k-points, bands at 5 k-points): 52 s on 16 vCPUs (AMD EPYC).", "Our DFT code, r²SCAN single point with band energies (6 atoms, 250 k-points, bands at 4 k-points): 5 s on 4 vCPUs (AMD EPYC).", "Our DFT code, r²SCAN DFPT Γ-point phonons, permittivity and Born charges with their ground state (6 atoms, 270 k-points, further k-points of its own for the field's response): 18 s on 16 vCPUs (AMD EPYC).", "pydefect, finite-size charge corrections, 176 runs: 2 to 8 s each on 4 vCPUs, summing to 7.8 min.", "Its runs, timed or not, include those on the perfect crystal, and any on an element, but not those behind its hull of competing phases."]}}